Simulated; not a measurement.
{"formula": "Sb2Te2Se", "space_group": "R-3m", "property": "sound speeds, the Debye temperature, and rough estimates of the thermal conductivity", "method": {"name": "Christoffel's equation for sound, starting from the crystal as relaxed in vdW-DF-cx", "program": "VASP 6.6.1", "run_in": "vdW-DF-cx", "by_quantity": ["Debye temperature, longitudinal speed of sound, transverse speed of sound: vdW-DF-cx, from the elastic constants"], "in_general": "The elastic constants, from strained cells in the ground state's own method, give the speeds and the Debye temperature. Cahill's model gives the conductivity of a glass, and Slack's formula a rough one for the crystal, with no scattering calculated and the anharmonicity guessed from Poisson's ratio. In our test on 51 measured crystals, with r²SCAN's elastic constants, Slack's was typically off by a factor of 2.6, either way. The ground state's own program gives the stresses. Our own scripts fit the elastic constants to them, and apply the published formulas."}, "values": {"longitudinal_sound_speed_of_a_polycrystal_in_km/s": 3.3, "shear_sound_speed_of_a_polycrystal_in_km/s": 1.93, "Debye_mean_of_the_sound_speeds_in_km/s": 2.07, "highest_sound_speed_in_any_direction_in_km/s": 3.98, "lowest_sound_speed_in_any_direction_in_km/s": 1.52, "acoustic_impedance_of_a_polycrystal_in_MRayl": 21.1, "Debye_temperature_from_the_elastic_constants_in_K": 198, "least_lattice_thermal_conductivity_at_300_K_by_Cahill's_model_in_W/(m_K)": 0.4, "lattice_thermal_conductivity_at_300_K_by_Slack's_formula_in_W/(m_K)": 4.9}, "structure": {"cell": {"a": 4.2, "c": 29.526}, "sites": [["Sb", "6c", 0, 0, 0.3934], ["Te", "6c", 0, 0, 0.214], ["Se", "3a", 0, 0, 0]], "relaxed_in": "vdW-DF-cx", "starting_structure": "a measured one from the Crystallography Open Database"}, "notes_on_the_results": {"notes": ["Sound, from the elastic constants by VASP's vdW-DF-cx: in a polycrystal 3.30 km/s lengthwise and 1.93 in shear, from a bulk modulus of 37.7 GPa, a shear modulus of 23.8 GPa and a density of 6.38 g/cm³. Its acoustic impedance is 21.1 MRayl.", "The three waves' speeds in km/s are 3.63, 2.66 and 1.54 along a; 2.64, 2.12 and 2.12 along c. Over all directions they range from 1.52 to 3.98.", "Debye temperature: 198 K, from a mean speed of 2.07 km/s, which is over the single crystal's directions and weights the slowest waves most.", "Cahill's model gives 0.40 W/(m K) at 300 K for the conductivity that its lattice would have as a glass, which is roughly the least that it could have.", "Slack's formula gives 4.9 W/(m K) at 300 K, for 5 atoms in the primitive cell and a Grüneisen parameter of 1.45, which is only guessed from Poisson's ratio, 0.24. No scattering of phonons was calculated."]}, "run_times": {"this_calculation": ["The learned potential PET-OMat, finite-difference Hessian to precondition DFT's relaxation, 5 runs (5 atoms): 10 to 11 s each on 4 vCPUs (AMD EPYC), summing to 54 s.", "VASP, vdW-DF-cx relaxation in a fixed cell for the elastic constants, 5 runs (5 atoms, 16×16×16 k-mesh): from 6.2 min (2 steps) to 47 min (4 steps) on 16 vCPUs (Intel Xeon), summing to 2.8 h.", "VASP, vdW-DF-cx single point for the elastic constants (5 atoms, 16×16×16 k-mesh): 3.6 min on 16 vCPUs (AMD EPYC).", "Together these used 45 vCPU-hours."]}}